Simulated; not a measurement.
{"formula": "Hf2InC", "space_group": "P6_3/mmc", "property": "relaxed structure and ground state", "method": {"name": "HSEsol", "program": "dft", "in_general": "The crystal is relaxed with density functional theory in a plane-wave PAW code, using HSEsol, a hybrid of PBEsol with a quarter of exact exchange at short range, with spin. DFT starts from a learned potential's guess (PET-MAD or PET-OMat) where that lies near the starting structure, and from the starting structure too where the guess goes far. A few collinear magnetic orders are tried wherever a moment survives, and the relaxation keeps the starting symmetry unless such an order lowers it. All this is at 0 K, for perfectly ordered crystals, without zero-point energy, spin–orbit coupling, a Hubbard U or long-range dispersion forces. Here r²SCAN relaxes each crystal first and searches its magnetic orders. HSEsol then relaxes it again on a coarser k-mesh, and its energy is corrected to the usual mesh by the change that r²SCAN shows between the two. In HSE06, where we tested it, that leaves an error of about 2 meV per atom in an insulator, and up to 20 in a metal. Where both functionals give a crystal no moments and a gap of over 0.15 eV, and r²SCAN shows that the coarser mesh displaces its structure, that is corrected in the same way.", "caveats": ["HSEsol keeps HSE06's screening length, which HSE06's authors chose partly by its agreement with 13 solids' measured band gaps."]}, "notes": ["HSEsol began from r²SCAN's result, and ran on a coarser k-mesh. Its energy is corrected to the usual mesh by the change that r²SCAN shows between the two, which in a metal leaves it uncertain by 5 to 20 meV per atom."], "structure": {"cell": {"a": 3.292, "c": 14.693}, "sites": [["Hf", "4f", "1/3", "2/3", 0.5823], ["In", "2c", "1/3", "2/3", 0.25], ["C", "2a", 0, 0, 0]], "relaxed_in": "HSEsol", "starting_structure": "a calculated one from the Materials Project", "before_relaxation": {"space_group": "P6_3/mmc", "cell": {"a": 3.31, "c": 14.773}, "sites": [["Hf", "4f", "1/3", "2/3", 0.5823], ["In", "2c", "1/3", "2/3", 0.25], ["C", "2a", 0, 0, 0]]}}, "values": {"volume_Å3_per_atom": 17.24, "density_g_per_cm3": 11.65, "formation_energy_eV_per_atom": -0.854, "band_gap_eV": 0.0, "magnetic_order": "none"}, "notes_on_the_results": {"notes": ["Relaxed Hf₂InC: space group P6_3/mmc, 8 atoms in the primitive cell, 17.24 Å³ per atom, 11.65 g/cm³", "Neighbours: Hf has 3 C at 2.25 Å, 9 Hf (3 at 3.07 and 6 at 3.29 Å) and 3 In at 3.11 Å. In has 6 Hf at 3.11 Å and 6 In at 3.29 Å [anticuboctahedron]. C has 6 Hf at 2.25 Å [CHf₆ octahedron, angles 86 to 94°].", "Formation energy: −0.854 eV per atom, from hcp Hf (space group P6_3/mmc), tetragonal In (space group I4/mmm) and graphite (space group P6_3/mmc).", "Magnetism: no moments. No lower state with moments came from a search in r²SCAN.", "r²SCAN had relaxed the crystal to 17.58 Å³ per atom.", "Band gap (HSEsol): none, so it is a metal."]}, "run_times": {"this_calculation": ["r²SCAN single point, 7 runs (8 atoms): from 6 s (98 k-points, spin-polarised) to 21 s (900 k-points) on 4 vCPUs, summing to 91 s.", "r²SCAN relaxation (8 atoms, 363 k-points, 5 steps): 19 s on 4 vCPUs (AMD EPYC).", "HSEsol relaxation (8 atoms, 128 k-points, 6 steps): 2.8 min on 16 vCPUs (AMD EPYC).", "Together these used 52 vCPU-minutes."]}}